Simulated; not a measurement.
{"formula": "Cu6Fe2SnS8", "space_group": "P-4m2", "property": "dielectric response", "method": {"name": "PBEsol+U (U = 3.5 eV on Fe) perturbation theory, at 0 K, in its magnetic order", "program": "dft", "known_error": "In our tests of PBEsol on magnetic insulators, nearly all with a U, the electronic permittivity was typically 17% above the measured one (17 crystals, whose mean errors ran from 5 to 40%), and the static one typically 15% off, mostly too high, and at worst by about 43% (19, many measured at room temperature)."}, "notes": ["The values leave out spin–orbit coupling.", "The remaining notes are on the crystal's structure and ground state.", "r²SCAN can choose the wrong magnetic order, or give one to a crystal that really has none."], "caution": "Some of these results are doubtful; see the notes after them.", "values": {"static_permittivity": null, "electronic_permittivity": null, "ionic_permittivity": null, "refractive_index": null, "principal_refractive_indices": null, "birefringence": null, "reflectance_below_the_gap": null, "electronic_polarisability_Å3_per_formula_unit": null, "static_permittivity_tensor": null, "electronic_permittivity_tensor": null, "born_charges_e": null, "infrared_active_frequencies_cm-1": null, "permittivity_that_each_adds": null, "other_optical_frequencies_cm-1": null, "highest_polar_longitudinal_frequency_cm-1": null}, "structure": {"cell": {"a": 7.555, "c": 5.341}, "sites": [["Cu", "2g", 0, 0.5, 0.5035], ["Cu", "4h", 0.2515, 0.2515, 0], ["Fe", "1a", 0, 0, 0], ["Fe", "1d", 0, 0, 0.5], ["Sn", "1c", 0.5, 0.5, 0.5], ["S", "4j", 0.2427, 0, 0.251], ["S", "4k", 0.2358, 0.5, 0.242]], "relaxed_in": "r²SCAN", "starting_structure": "a measured one from the Crystallography Open Database"}, "ground_state": {"method": "r²SCAN", "program": "dft", "energy_above_hull_meV_per_atom": 9, "magnetic_order": "ferrimagnetic"}, "notes_on_the_results": {"notes": ["In r²SCAN the gap is under 0.3 eV, so the crystal was relaxed again in PBEsol+U, with a U of 3.5 eV on Fe. These results are for that crystal, and the structure that is given is the one from which it began. The new cell is 2.0% smaller, and its gap on the k-mesh is 0.17 eV.", "The numbers that follow are only as calculated, and are too unsure to count as results. In PBEsol+U the least direct gap is only 0.23 eV, under our limit of 0.3 eV, below which the response to a field may not be converged.", "The k-mesh may be coarse for the vibrations. It wasn't refined further, since a small error in their forces would change the static permittivity by under 4%.", "Electronic permittivity ε∞, with the ions held: 18.58 in the plane of a and b and 18.77 along c, with a mean of 18.65. Well below the gap and above the vibrations, the mean gives a refractive index of 4.318, and the birefringence is 0.022, with the higher index for a field along c. The least direct gap is only 0.23 eV in PBEsol+U, whose gaps are usually too narrow, so the electronic permittivity and the figures that follow from it may be too large. In our tests r²SCAN's ε∞ was 7% above measurement in GaAs, but 29% in Cu₂O, whose band edge has d states.", "Born charges in e, as means over directions, with their range over an element's sites: Cu +0.66 to +0.68, Fe +0.61 to +1.88, Sn +3.32, S −1.67 to −0.78.", "Static permittivity, with the ions free and the cell held: 20.2 in the plane of a and b and 20.4 along c, with a mean of 20.3. Of the 1.63 that the ions add to the mean permittivity, 0.35 comes from the vibration at 287 cm⁻¹ (kinetic energy 70% S, 16% Cu and 12% Fe), 0.31 from that at 331 cm⁻¹ (81% S and 19% Sn) and 0.24 from that at 301 cm⁻¹ (86% S and 13% Cu). The lowest vibration that adds 0.1 or more is at 83 cm⁻¹ (54% Cu, 24% Fe and 19% S), and adds 0.22. The polar vibrations' mean frequency, weighted by what each adds and taken over inverse squares, is 178 cm⁻¹.", "Optical vibrations at Γ, without the longitudinal shift, run from 55 to 369 cm⁻¹, and number 48. The lowest optical vibration's kinetic energy is 74% Cu and 26% S, and the highest one's 76% S and 22% Fe. With the field that a long polar wave brings, the highest frequency in any direction is 370 cm⁻¹.", "The remaining notes are on the crystal's structure and ground state.", "Calculated moments can open a gap as narrow as this crystal's in one that is really a metal, as r²SCAN's do in TaSe₂, though a real gap may also be wider."]}, "run_times": {"this_property": ["r²SCAN+U single point, 4 runs (17 atoms, spin-polarised): from 12 s (16 k-points, light settings) to 38 s (128 k-points) on 4 vCPUs (AMD EPYC), summing to 81 s.", "r²SCAN+U single point (17 atoms, 175 k-points, spin-polarised): 25 s on 16 vCPUs (AMD EPYC).", "r²SCAN+U relaxation (17 atoms, 72 k-points, spin-polarised, 5 steps): 30 s on 16 vCPUs (AMD EPYC).", "r²SCAN+U search for the lowest filling of the orbitals (17 atoms, 8 k-points, spin-polarised, light settings): 26 s on 4 vCPUs (AMD EPYC).", "PBEsol+U single point, 12 runs (17 atoms, spin-polarised): from 8 s (16 k-points, light settings) to 44 s (45 k-points) on 4 vCPUs (AMD EPYC), summing to 5.2 min.", "PBEsol+U search for the lowest filling of the orbitals, 2 runs (17 atoms, 8 k-points, spin-polarised, light settings): 12 to 17 s each on 4 vCPUs (AMD EPYC).", "PBEsol+U relaxation (17 atoms, 72 k-points, spin-polarised, 5 steps): 16 s on 16 vCPUs (AMD EPYC).", "PBEsol+U single point with band energies, 2 runs (17 atoms, 175 k-points, spin-polarised): 21 s (bands at 18 k-points) and 42 s (bands at 67 k-points) on 16 vCPUs.", "PBEsol+U DFPT Γ-point phonons, permittivity and Born charges with their ground state (17 atoms, 175 k-points, 1,400-point k-mesh for the field's response in a reduced basis, spin-polarised): 36 min on 32 vCPUs (AMD EPYC).", "Together these used 20 vCPU-hours."]}}